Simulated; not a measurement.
{"formula": "YNiO3", "space_group": "Pnma", "property": "vacancy", "of": {"defect": "Y vacancy", "charge": 0}, "method": {"name": "r²SCAN+U (U = 2.4 eV on Ni) supercell, relaxed in a fixed cell", "program": "dft"}, "notes": ["It is in a ferromagnetic supercell of 80 atoms that repeats every 10.4 Å.", "No start put an electron or a hole on a chosen atom, so a lower state in which one is trapped may have been missed.", "In the compound the chemical potential of Y is at most its element's, and wherever it is lower, the vacancy costs less by as much.", "The remaining notes are on the crystal's structure and ground state.", "r²SCAN+U can choose the wrong magnetic order, or give one to a crystal that really has none."], "caution": "The crystal's structure or ground state is in some doubt; see the notes after the results.", "values": {"formation_energy_with_its_atom_put_in_its_element_eV": 13.15, "the_same_with_no_atom_moved_eV": 14.37, "element_as": "hcp Y (space group P6_3/mmc, ferromagnetic in r²SCAN+U, unlike the real metal; the moments lower it by about 40 meV per atom)", "change_of_net_moment_muB": -3.0}, "structure": {"cell": {"a": 5.532, "b": 7.405, "c": 5.182}, "sites": [["Y", "4c", 0.0742, 0.25, 0.4807], ["Ni", "4a", 0, 0, 0], ["O", "4c", 0.4717, 0.25, 0.5997], ["O", "8d", 0.1953, 0.5501, 0.6966]], "relaxed_in": "r²SCAN+U (U = 2.4 eV on Ni)", "starting_structure": "a calculated one from the Materials Project"}, "ground_state": {"method": "r²SCAN+U", "program": "dft", "energy_above_hull_meV_per_atom": 0, "magnetic_order": "ferromagnetic"}, "notes_on_the_results": {"notes": ["Relaxing moves the nearest atoms: 8 O by 0.09 to 0.20 Å outwards.", "A learned potential (PET-OMat) gave DFT its first guess. It also pushed the atoms around this vacancy to look for other minima, and the lowest that it reached in that way led DFT to a higher form. Also relaxed: the same site from a pushed guess, 0.57 eV higher (its largest move is O's 0.78 Å and its shortest new contact is O–O at 1.42 Å).", "The remaining notes are on the crystal's structure and ground state.", "The crystal comes out as a metal with its U, which suits insulators: a U favours moments, and an order of charges or orbitals that would open a gap can be missed."]}, "run_times": {"this_property": ["The learned potential PET-OMat, relaxations of a supercell with a vacancy (79 atoms, 1 defect position): 61 s on 16 vCPUs (AMD EPYC).", "r²SCAN+U relaxation in a fixed cell, 3 runs (3×3×3 k-mesh, spin-polarised, 5 steps): from 2.4 min to 2.9 min (both of those: 79 atoms) on 16 vCPUs (AMD EPYC), summing to 8.2 min.", "r²SCAN+U single point, 2 runs (spin-polarised): 35 s (20 atoms, 768 k-points) and 2.1 min (79 atoms, 3×3×3 k-mesh) on 16 vCPUs (AMD EPYC).", "r²SCAN+U single point (20 atoms, 108 k-points, spin-polarised): 27 s on 4 vCPUs (AMD EPYC).", "r²SCAN+U single point (79 atoms, 192 k-points, spin-polarised): 6.5 min on 32 vCPUs (AMD EPYC).", "Together these used 6.6 vCPU-hours.", "Its runs, timed or not, include those on the perfect crystal, but not any shared ones behind its element's energy."]}}